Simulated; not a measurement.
{"formula": "Cs4SrCd3F12", "space_group": "Im-3m", "property": "spin–orbit splittings at the band edges", "method": {"name": "r²SCAN with spin–orbit coupling", "program": "dft", "known_error": "In our tests on 11 semiconductors with no atom heavier than tellurium, r²SCAN's split-off energies were typically 5% under the measured ones (in Carrier and Wei, arXiv:cond-mat/0403409), while its gaps are usually too narrow, and its spin splittings have had only one test against measurement (Sakano et al., arXiv:1205.3005)."}, "notes": ["The bands, and so the gap, were made self-consistent with spin–orbit coupling, with no atom moved.", "The crystal has an inversion, which with time reversal keeps every level twofold, so no band's spins are split.", "The remaining notes are on the crystal's structure and ground state.", "The gap of a halide in r²SCAN is typically 25 to 35% too narrow, by our tests."], "values": {"r²SCAN_gap_without_the_coupling_eV": 4.78, "r²SCAN_gap_with_the_coupling_eV": 4.78, "valence_top_at": "Γ", "conduction_bottom_at": "Γ", "valence_spin_splitting_meV": 0, "valence_spin_splitting_coefficient_α_eV_Å": 0, "conduction_spin_splitting_meV": 0, "conduction_spin_splitting_coefficient_α_eV_Å": 0}, "structure": {"cell": {"a": 9.093}, "sites": [["Cs", "8c", 0.25, 0.25, 0.25], ["Sr", "2a", 0, 0, 0], ["Cd", "6b", 0, 0.5, 0.5], ["F", "12d", 0.25, 0, 0.5], ["F", "12e", 0.2596, 0, 0]], "relaxed_in": "r²SCAN", "starting_structure": "a calculated one from the Alexandria database"}, "ground_state": {"method": "r²SCAN", "program": "dft", "energy_above_hull_meV_per_atom": 11, "magnetic_order": "none"}, "notes_on_the_results": {"notes": ["Without the coupling, neither edge is a threefold level that lies clear of the other bands, so no split-off energy is given."]}, "run_times": {"this_property": ["r²SCAN+SOC single point with band energies (20 atoms, 3×3×3 k-mesh, with a search for the band edges over many further k-points): 12 s on 16 vCPUs (Intel Xeon)."]}}